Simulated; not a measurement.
{"formula": "CsRb2ScCl6", "space_group": "P2_1/c", "property": "refractive index and optical absorption", "method": {"name": "r²SCAN+rVV10 by independent particles, moved to HSE06's gap, without excitons, local fields, phonons or spin–orbit coupling", "program": "dft", "known_error": "In our tests on 54 crystals with direct gaps over 1.2 eV, it missed the refractive index measured below the gap by 3% on average, while Abbe numbers were about a quarter too high, and absorption near the edge was often only half the measured."}, "notes": ["The onsets rest on HSE06's gap, which is too narrow in such halides, and leave out excitons, which lower a real edge and so take back part of that error. In our tests on five, that gap lay from 1.5 eV under the measured edge of absorption to 0.3 above it.", "Coordinates of k are in the reciprocal axes of the conventional cell.", "The remaining notes are on the crystal's structure and ground state.", "The gap of a halide in r²SCAN+rVV10 is typically 25 to 35% too narrow, by our tests."], "structure": {"cell": {"a": 7.499, "b": 8.253, "c": 13.393, "beta": 128.03}, "sites": [["Cs", "2a", 0, 0, 0], ["Rb", "4e", 0.2752, 0.0767, 0.7414], ["Sc", "2d", 0.5, 0, 0.5], ["Cl", "4e", 0.1478, 0.0732, 0.2876], ["Cl", "4e", 0.2731, 0.6578, 0.045], ["Cl", "4e", 0.4512, 0.2493, 0.0884]], "relaxed_in": "r²SCAN+rVV10", "starting_structure": "a calculated one from the Alexandria database"}, "values": {"refractive_index_at_long_wavelengths": 1.63, "electronic_permittivity": 2.67, "refractive_index_at_589_nm": 1.66, "birefringence_at_long_wavelengths": 0.007, "birefringence_at_589_nm": 0.007, "abbe_number": 40, "onset_of_direct_absorption_at_1_per_μm_eV": 5.81, "onset_above_band_gap_eV": 0.14, "onset_of_direct_absorption_at_10_per_μm_eV": 6.02, "direct_absorption_at_589_nm_per_μm": 0, "efficiency_of_an_ideal_solar_cell_0.5_μm_thick_by_direct_absorption_percent": 0.0}, "ground_state": {"method": "r²SCAN+rVV10", "program": "dft", "energy_above_hull_meV_per_atom": 42, "magnetic_order": "none"}, "notes_on_the_results": {"notes": ["Every transition is moved up by 1.18 eV, which makes the least direct gap 5.77 eV, as in HSE06. The band gap in HSE06 is 5.67 eV, and without phonons nothing is absorbed between the two.", "The transition across r²SCAN+rVV10's least direct gap, at a point near k = (0.13, 0, 0.2), is forbidden or nearly so: its Kane energy 2|p|²/m is under 0.01 eV. The first transition at that point whose mean Kane energy is 1 eV or more lies 0.40 eV higher.", "The polarisations' onsets lie close together: their spread, from where one reaches 1 per μm to where all do, is 0.04 eV.", "Up to 13 eV, the mean ε₂, smoothed by 0.1 eV, has peaks of 3.8 at 6.4 eV, 2.8 at 7.6 eV and 3.6 at 8.7 eV."]}, "run_times": {"this_property": ["HSE06 single point with band energies (20 atoms, 12 k-points, bands at 9 k-points): 30 s on 32 vCPUs (Intel Xeon).", "r²SCAN+rVV10 single point with independent-particle optics (20 atoms, 36 k-points, 203 bands, k·p interpolation between the k-points): 72 s on 16 vCPUs (Intel Xeon).", "r²SCAN+rVV10 single point with independent-particle optics (20 atoms, 36 k-points, 1 k-point for the optics, 71 empty bands): 29 s on 16 vCPUs (Intel Xeon).", "Together these used 43 vCPU-minutes."]}}